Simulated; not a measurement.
{"material": "amorphous SiO₂/largely crystalline HfO₂ with an oxide layer of 75% Na and 25% In", "family": "dipole layers between amorphous silica and largely crystalline hafnia", "design": {"dopant": "In", "codopant": "Na", "share": 75}, "added_cations_1e14_per_cm2": {"In": 1.81, "Na": 5.44}, "method": "Learned potentials made this structure. NEP89 quenched the two films, and PET-MAD relaxed them, and then, with every mass set to 25 u, melted the middle of the stack at 5000 K, held it at 3200 K for 4.5 ps, cooled it to 1400 K in 9 ps and then to 100 K, and relaxed it. r²SCAN at 500 eV (PAW, Γ point, dipole correction) then relaxed it for up to 12 steps, towards 0.12 eV/Å. Atoms tagged 0 stayed where the potentials put them, and those tagged 2 moved as one body. The undoped stacks' and crystalline oxides' values were calculated beforehand in the DFT code, with the same PAW files. A threshold shift is the vacuum step of a blank, which is the same stack with a layer of HfO₂, less this stack's.", "check_against_measurements": "This method missed its check: for six elements, differences between mean shifts were 0.32 V off, where 0.25 was allowed and predicting no change gives 0.44. That supports a large change's direction, and not its size. The other quantities are unchecked. No measured shift was compared for In. No measured shift was compared for Na.", "limits": "There is no silicon channel, gate metal or fixed charge, and the layer was put at the interface by hand. The potentials have no explicit long-range electrostatics. PET-MAD's energies favour large dipoles more than r²SCAN's do, so it probably exaggerates differences between layers. The slab's free faces can set its gap. The melt's height is fixed by an assumed volume for each oxide, which the added thickness mostly repeats.", "note": "This is one small glass. Its step scatters from glass to glass by 0.6 to 1.2 V, depending on the layer, so only the mean of many is a prediction. A state's shares are as the DFT code divides it among the atoms, and another division would give other shares.", "zero_of_the_shifts": "The blank only adds HfO₂ to HfO₂, which should shift nothing, yet its vacuum step lies 0.26 ± 0.05 V from that of the stack with no layer, for an unknown cause. So the zero of these shifts is unsure by about that much, and those from the blank were mostly more negative than the measured ones.", "threshold_shift_of_all_cells_V": {"mean": -1.382, "standard_error": 0.087, "cells": 126, "mean_from_the_stack_with_no_layer": -1.115}, "r2SCAN": {"vacuum_step_hafnia_less_silica_eV": -0.189, "slab_gap_eV": 3.088, "highest_filled_state_shares": {"O": 0.95, "Si": 0.0, "Hf": 0.05, "Na": 0.0, "In": 0.0}, "lowest_empty_state_shares": {"O": 0.56, "Si": 0.04, "Hf": 0.05, "Na": 0.08, "In": 0.26}, "threshold_shift_V": -1.456, "largest_force_left_eV_per_angstrom": 0.08, "dopants": {"In": {"effective_coordination_number": 4.29, "oxygen_bond_angstrom": 2.1, "share_of_its_oxygens_on_Si": 0.62, "share_of_its_oxygens_on_Hf": 0.5}, "Na": {"effective_coordination_number": 4.04, "oxygen_bond_angstrom": 2.439, "share_of_its_oxygens_on_Si": 0.75, "share_of_its_oxygens_on_Hf": 0.4}}, "Si_O_Si_bridges": 42, "oxygens_on_one_Si": 12, "O_O_bonds": 0}, "structure_from_the_learned_potentials": {"cell_angstrom": [10.5, 10.5, 28.0], "elements": "O Si Si O O Si Si O O Si O O Si O O O O O Si O O O O O O O O O Si O O Si O O O Si Si O O O Si O O O Si O O Si O O Si Si Si O Si O O O O Si O O Si Si Si O Si Si O O O O O O Hf O Hf Hf O O O O Hf Hf O Hf O O O O O O Hf Hf O O Hf Hf O O Hf O O Hf Hf O O O O Hf Hf O O Hf O O Hf O O O O O Hf O O Hf O Hf O Hf O O O O Hf O O O Hf O O O O Hf Na O In Na Na O Na Na O O Na O In O", "tags": "01110100000101101000111101010101000000001111011110100011100101011101100111221122212122111222121122112212222111121121112212121211122222121122112111111111111111", "positions_angstrom": [[0.079, 10.281, 7.509], [5.986, 4.733, 15.502], [8.272, 5.541, 10.565], [0.966, 3.587, 9.671], [1.404, 2.57, 7.306], [6.878, 3.345, 8.955], [5.028, 10.358, 6.874], [2.867, 2.865, 5.195], [10.083, 4.404, 7.529], [9.795, 4.608, 5.918], [2.537, 8.238, 8.278], [7.292, 2.085, 9.981], [1.362, 2.436, 5.684], [8.618, 9.142, 8.911], [4.821, 0.97, 10.58], [9.0, 10.304, 5.35], [7.854, 7.083, 10.315], [5.268, 10.115, 8.453], [1.043, 3.939, 8.105], [8.203, 4.44, 5.566], [6.654, 9.483, 10.593], [5.408, 8.502, 13.23], [9.884, 5.418, 10.801], [0.666, 9.103, 9.912], [4.459, 1.349, 6.57], [2.993, 10.285, 15.266], [0.972, 0.906, 5.294], [4.153, 9.008, 10.819], [0.024, 10.211, 5.872], [1.996, 4.888, 11.586], [4.045, 9.175, 6.341], [5.817, 2.235, 10.814], [6.815, 3.069, 7.35], [0.403, 8.743, 5.351], [2.076, 5.134, 7.711], [9.358, 0.05, 8.562], [3.682, 5.298, 7.932], [0.218, 3.483, 5.157], [10.279, 6.094, 5.468], [7.656, 1.917, 5.231], [4.123, 8.274, 12.303], [0.715, 0.111, 12.194], [7.533, 5.041, 11.91], [0.048, 3.16, 12.136], [0.621, 7.326, 6.091], [3.798, 5.502, 9.545], [4.573, 3.958, 15.426], [5.207, 9.98, 10.068], [9.11, 9.118, 11.479], [2.228, 7.192, 5.88], [10.388, 10.061, 11.0], [4.264, 2.882, 6.042], [7.805, 0.562, 6.096], [8.265, 0.832, 7.641], [2.565, 8.796, 14.754], [5.417, 3.454, 9.743], [7.782, 4.651, 9.292], [6.435, 10.212, 6.091], [4.238, 3.925, 7.299], [2.819, 6.016, 10.735], [4.31, 6.599, 7.179], [1.564, 6.828, 10.115], [3.308, 7.849, 6.889], [0.516, 4.263, 11.134], [1.138, 7.898, 8.958], [9.843, 0.736, 9.948], [7.058, 3.302, 5.779], [8.017, 8.677, 10.335], [3.824, 6.694, 11.827], [5.545, 3.432, 5.162], [0.199, 7.421, 7.675], [5.928, 2.573, 12.338], [7.076, 3.721, 19.088], [3.517, 7.628, 15.39], [4.229, 3.739, 21.317], [0.348, 3.741, 22.792], [5.95, 8.867, 18.722], [5.808, 5.529, 18.734], [5.645, 5.494, 20.834], [3.115, 5.488, 21.029], [2.789, 0.237, 22.84], [9.812, 7.297, 19.195], [6.893, 1.988, 22.418], [3.49, 3.55, 17.286], [8.366, 5.489, 21.029], [6.894, 8.987, 22.418], [6.908, 7.16, 18.488], [4.579, 8.928, 17.247], [9.758, 1.981, 17.188], [8.039, 7.237, 22.841], [5.598, 3.742, 22.789], [5.642, 1.991, 20.832], [5.914, 1.898, 18.72], [1.644, 8.986, 22.419], [6.122, 6.248, 14.812], [7.066, 0.097, 18.917], [1.644, 5.487, 22.42], [4.231, 7.239, 21.318], [6.681, 4.81, 16.962], [2.004, 9.021, 17.346], [1.644, 1.988, 22.417], [0.348, 0.241, 22.791], [1.334, 6.381, 16.826], [9.481, 3.738, 21.317], [9.48, 7.24, 21.318], [0.347, 7.243, 22.794], [0.393, 1.992, 20.834], [9.486, 5.44, 17.076], [1.732, 0.378, 18.911], [8.429, 3.681, 17.598], [10.241, 7.3, 16.054], [3.116, 8.988, 21.029], [4.486, 0.248, 19.152], [0.716, 2.116, 18.585], [8.039, 0.237, 22.84], [9.788, 3.767, 19.154], [0.553, 9.0, 18.781], [1.763, 3.967, 18.422], [2.789, 7.235, 22.842], [3.115, 1.99, 21.028], [9.692, 0.159, 19.124], [8.366, 8.989, 21.029], [8.433, 0.187, 17.451], [2.79, 3.738, 22.843], [1.816, 7.193, 19.128], [9.48, 0.239, 21.316], [7.307, 1.942, 17.157], [0.453, 5.639, 18.67], [7.058, 9.425, 16.451], [4.229, 0.239, 21.316], [5.597, 0.243, 22.79], [0.395, 5.493, 20.835], [8.366, 1.99, 21.028], [5.597, 7.242, 22.793], [3.128, 7.315, 17.596], [0.394, 8.992, 20.833], [7.14, 3.92, 14.631], [4.165, 5.544, 17.433], [6.894, 5.487, 22.419], [5.644, 8.992, 20.834], [4.498, 7.286, 19.24], [4.498, 3.565, 19.068], [8.04, 3.737, 22.842], [3.184, 0.223, 17.44], [5.572, 1.976, 14.663], [2.776, 8.723, 13.09], [5.615, 8.31, 15.348], [1.155, 0.904, 14.339], [1.787, 1.722, 11.018], [0.988, 8.418, 14.867], [0.42, 7.854, 12.766], [5.222, 4.772, 12.419], [9.425, 6.847, 14.292], [9.77, 9.01, 17.058], [8.361, 2.621, 12.188], [4.628, 1.818, 17.125], [7.974, 5.626, 13.823], [2.115, 1.974, 16.963]]}, "structure_after_r2SCAN": {"cell_angstrom": [10.5, 10.5, 28.0], "elements": "O Si Si O O Si Si O O Si O O Si O O O O O Si O O O O O O O O O Si O O Si O O O Si Si O O O Si O O O Si O O Si O O Si Si Si O Si O O O O Si O O Si Si Si O Si Si O O O O O O Hf O Hf Hf O O O O Hf Hf O Hf O O O O O O Hf Hf O O Hf Hf O O Hf O O Hf Hf O O O O Hf Hf O O Hf O O Hf O O O O O Hf O O Hf O Hf O Hf O O O O Hf O O O Hf O O O O Hf Na O In Na Na O Na Na O O Na O In O", "tags": "01110100000101101000111101010101000000001111011110100011100101011101100111221122212122111222121122112212222111121121112212121211122222121122112111111111111111", "positions_angstrom": [[0.079, 10.281, 7.509], [6.148, 4.351, 15.231], [8.213, 5.537, 10.488], [0.925, 3.573, 9.664], [1.404, 2.57, 7.306], [6.848, 3.341, 8.952], [5.028, 10.358, 6.874], [2.867, 2.865, 5.195], [10.083, 4.404, 7.529], [9.795, 4.608, 5.918], [2.537, 8.238, 8.278], [7.282, 2.095, 9.978], [1.362, 2.436, 5.684], [8.639, 9.127, 8.9], [4.818, 0.914, 10.592], [9.0, 10.304, 5.35], [7.791, 7.092, 10.308], [5.268, 10.115, 8.453], [1.043, 3.939, 8.105], [8.203, 4.44, 5.566], [6.712, 9.548, 10.586], [5.501, 8.344, 13.029], [9.842, 5.471, 10.675], [0.695, 9.097, 9.938], [4.459, 1.349, 6.57], [3.088, 10.012, 15.066], [0.972, 0.906, 5.294], [4.24, 8.858, 10.665], [0.024, 10.211, 5.872], [1.919, 4.858, 11.563], [4.045, 9.175, 6.341], [5.791, 2.207, 10.8], [6.815, 3.069, 7.35], [0.403, 8.743, 5.351], [2.076, 5.134, 7.711], [9.358, 0.05, 8.562], [3.682, 5.298, 7.932], [0.218, 3.483, 5.157], [10.279, 6.094, 5.468], [7.656, 1.917, 5.231], [4.19, 8.143, 12.144], [0.69, 0.142, 12.23], [7.506, 4.922, 11.789], [-0.126, 3.264, 12.128], [0.621, 7.326, 6.091], [3.782, 5.438, 9.536], [4.75, 3.572, 15.133], [5.244, 9.952, 10.051], [9.139, 9.1, 11.466], [2.228, 7.192, 5.88], [10.406, 10.075, 11.013], [4.264, 2.882, 6.042], [7.805, 0.562, 6.096], [8.265, 0.832, 7.641], [2.644, 8.549, 14.515], [5.374, 3.404, 9.714], [7.713, 4.69, 9.19], [6.435, 10.212, 6.091], [4.238, 3.925, 7.299], [2.794, 5.942, 10.714], [4.31, 6.599, 7.179], [1.574, 6.812, 10.102], [3.308, 7.849, 6.889], [0.419, 4.29, 11.084], [1.141, 7.901, 8.963], [9.84, 0.726, 9.948], [7.058, 3.302, 5.779], [8.035, 8.677, 10.333], [3.856, 6.559, 11.771], [5.545, 3.432, 5.162], [0.199, 7.421, 7.675], [5.877, 2.532, 12.326], [7.18, 3.335, 18.761], [3.601, 7.338, 15.066], [4.322, 3.364, 21.003], [0.44, 3.367, 22.477], [6.032, 8.513, 18.459], [5.893, 5.189, 18.436], [5.737, 5.119, 20.52], [3.208, 5.114, 20.715], [2.882, -0.137, 22.525], [9.91, 6.922, 18.856], [6.985, 1.613, 22.103], [3.578, 3.2, 17.003], [8.459, 5.114, 20.715], [6.986, 8.612, 22.103], [6.996, 6.823, 18.179], [4.716, 8.573, 16.936], [9.873, 1.585, 16.794], [8.131, 6.862, 22.527], [5.691, 3.367, 22.475], [5.735, 1.617, 20.518], [6.035, 1.548, 18.42], [1.737, 8.612, 22.105], [6.244, 5.853, 14.5], [7.166, -0.271, 18.572], [1.736, 5.113, 22.106], [4.323, 6.864, 21.004], [6.787, 4.502, 16.698], [2.115, 8.662, 17.072], [1.736, 1.613, 22.103], [0.44, -0.133, 22.476], [1.448, 6.005, 16.501], [9.574, 3.364, 21.003], [9.572, 6.866, 21.003], [0.44, 6.868, 22.479], [0.486, 1.618, 20.52], [9.585, 5.067, 16.711], [1.831, 0.025, 18.624], [8.519, 3.317, 17.24], [10.366, 6.973, 15.767], [3.209, 8.613, 20.715], [4.599, -0.138, 18.86], [0.78, 1.735, 18.268], [8.132, -0.137, 22.526], [9.871, 3.381, 18.808], [0.646, 8.646, 18.482], [1.857, 3.597, 18.127], [2.881, 6.861, 22.528], [3.208, 1.616, 20.714], [9.798, -0.172, 18.802], [8.458, 8.614, 20.715], [8.526, -0.174, 17.101], [2.882, 3.363, 22.529], [1.916, 6.799, 18.809], [9.572, -0.135, 21.002], [7.388, 1.588, 16.816], [0.549, 5.263, 18.349], [7.22, 9.144, 16.01], [4.321, -0.135, 21.002], [5.69, -0.132, 22.476], [0.487, 5.118, 20.521], [8.458, 1.615, 20.713], [5.69, 6.867, 22.478], [3.217, 6.943, 17.273], [0.487, 8.617, 20.519], [7.432, 3.544, 14.506], [4.258, 5.179, 17.111], [6.987, 5.113, 22.105], [5.737, 8.617, 20.52], [4.585, 6.919, 18.924], [4.596, 3.217, 18.763], [8.132, 3.363, 22.528], [3.289, -0.125, 17.179], [5.71, 1.513, 14.626], [2.829, 8.632, 12.861], [5.735, 7.976, 15.073], [1.064, 0.669, 14.624], [1.796, 1.851, 11.371], [1.08, 8.147, 14.621], [0.464, 7.664, 12.5], [5.195, 4.751, 12.482], [9.584, 6.593, 13.988], [9.881, 8.673, 16.769], [8.261, 2.495, 12.288], [4.715, 1.467, 16.851], [8.198, 5.271, 13.681], [2.192, 1.615, 16.663]]}, "run_times": ["melt and quench of 2 cells with the learned potential PET-MAD, 64 runs (158 atoms): 2,750 to 7,012 s each on 4 vCPUs (AMD EPYC, Intel Xeon).", "r²SCAN relaxation, 126 runs (158 atoms): 117 to 786 s each on 16 vCPUs (AMD EPYC, Intel Xeon).", "HSE06 single point, 4 runs (158 atoms): 365 to 646 s each on 16 vCPUs (AMD EPYC)."]}